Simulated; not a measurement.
{"formula": "Ti2GaSi", "space_group": "P2_1/m", "property": "relaxed structure and formation energy", "method": {"name": "r²SCAN", "program": "dft", "known_error": "On alloys and other crystals with few anions or none in our tests, it missed measured formation enthalpies by 0.05 eV per atom and volumes by 1.5% on average. Its competing phases and elements may have used any of our builds. Put on one zero, their energies agreed within 0.13 meV per atom in nine of ten, but about one magnetic run in fifty ended in another state."}, "notes": ["A learned potential took the relaxation's first steps, and DFT finished it. No distortion of lower symmetry was looked for, except any that an order of spins or orbitals brings, so the crystal may be unstable against one.", "The hull is built from a list of measured and predicted phases of these elements, in the same method. Most of those were relaxed by a learned potential and then loosely by DFT, which in a few left the potential's cell as it was.", "In our tests the cohesive energies of 22 transition metals missed by 0.4 eV per atom on average, and a compound carries its elements' errors in proportion.", "The states at the Fermi level are averaged over about 0.1 eV.", "A label such as Ti1 counts that element's sites, in the structure's order.", "The formation energy is relative to ω-Ti (lower in r²SCAN than its usual form), α-Ga and diamond Si.", "Our list of phases has no other structure of this formula, so none was compared."], "values": {"formation_energy_eV_per_atom": -0.654, "energy_above_hull_meV_per_atom": 33, "cohesive_energy_eV_per_atom": 4.87, "band_gap_eV": 0.0, "states_at_fermi_level_per_eV_per_atom": 0.5, "unenhanced_sommerfeld_coefficient_mJ_per_K2_per_mol_of_atoms": 1.19, "density_g_per_cm3": 5.16, "volume_Å3_per_atom": 15.56, "magnetic_order": "none", "dimensions_of_bonding": 3, "is_polar": false, "nearest_neighbours_Å": {"Ga–Si": 2.45, "Ti–Si": 2.58}, "neighbours": {"Ti1": "3 Si (2 at 2.59 and 1 at 2.79 Å), 4 Ga (1 at 2.59, 2 at 2.65 and 1 at 2.79 Å) and 7 Ti at 3.16 to 3.49 Å", "Ti2": "4 Si (2 at 2.58, 1 at 2.59 and 1 at 2.84 Å), 3 Ga (2 at 2.64 and 1 at 2.84 Å) and 7 Ti at 3.19 to 3.49 Å", "Ga": "2 Si at 2.45 Å and 7 Ti at 2.59 to 2.84 Å", "Si": "2 Ga at 2.45 Å and 7 Ti at 2.58 to 2.84 Å"}, "shortest_distances_of_other_pairs_Å": {"Ga–Ga": 3.64, "Si–Si": 3.64}, "lowest_mixture_of_other_formulas": [{"formula": "Ti5Si4", "space_group": "P4_12_12", "share_of_atoms": 0.45, "formation_energy_eV_per_atom": -0.819, "structure_is_from": "the Materials Project"}, {"formula": "Ti2Ga3", "space_group": "P4/m", "share_of_atoms": 0.417, "formation_energy_eV_per_atom": -0.507, "structure_is_from": "the Materials Project"}, {"formula": "Ti5Si3", "space_group": "P6_3/mcm", "share_of_atoms": 0.133, "formation_energy_eV_per_atom": -0.802, "structure_is_from": "the Materials Project"}], "energy_above_that_mixture_meV_per_atom": 33}, "structure": {"cell": {"a": 5.084, "b": 3.641, "c": 7.172, "beta": 110.37}, "sites": [["Ti", "2e", 0.1953, 0.25, 0.4236], ["Ti", "2e", 0.7255, 0.25, 0.9338], ["Ga", "2e", 0.6113, 0.25, 0.2938], ["Si", "2e", 0.1304, 0.25, 0.7936]], "relaxed_in": "r²SCAN", "before_relaxation": {"source": "a calculated one from the Alexandria database", "space_group": "P2_1/m", "cell": {"a": 5.113, "b": 3.664, "c": 7.192, "beta": 110.47}, "sites": [["Ti", "2e", 0.1932, 0.25, 0.423], ["Ti", "2e", 0.7265, 0.25, 0.934], ["Ga", "2e", 0.6091, 0.25, 0.2944], ["Si", "2e", 0.1305, 0.25, 0.7942]]}}, "notes_on_the_results": {"notes": ["No lower state came from starting with parallel or opposed spins."]}, "run_times": {"relaxation_and_ground_state": ["The learned potential PET-MAD, first guess at the structure, which DFT may not use (8 atoms): 14 s on 4 vCPUs (AMD EPYC).", "r²SCAN single point, 10 runs (8 atoms): from 5 s (280 k-points, light settings) to 29 s (270 k-points, spin-polarised, light settings) on 4 vCPUs (AMD EPYC), summing to 2.4 min.", "r²SCAN single point, 3 runs: from 8 s (8 atoms, 756 k-points) to 10 s (16 atoms, 140 k-points, spin-polarised, light settings) on 16 vCPUs (AMD EPYC), summing to 26 s.", "r²SCAN relaxation (8 atoms, 288 k-points, 6 steps): 10 s on 16 vCPUs (AMD EPYC).", "r²SCAN single point with band energies (8 atoms, 336 k-points, bands at 481 k-points): 11 s on 16 vCPUs (AMD EPYC).", "Together these used 23 vCPU-minutes."]}}